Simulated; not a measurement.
{"formula": "GdC2", "space_group": "I4/mmm", "property": "altermagnetism and spin splitting", "method": {"name": "r²SCAN", "program": "dft", "known_error": "Its classing of a given order agreed with a second analysis for all 137 antiferromagnets in our tests, so it is as sure as the calculated order and structure."}, "notes": ["The remaining notes are on the crystal's structure and ground state.", "A real form can lie above another if it is made at high pressure or temperature. DFT can also misrank two forms, as r²SCAN puts rutile above anatase, and hcp Co above bcc.", "r²SCAN can choose the wrong magnetic order in a metal."], "caution": "The crystal's structure or ground state is in some doubt; see the notes after the results.", "structure": {"cell": {"a": 3.723, "c": 6.266}, "sites": [["Gd", "2a", 0, 0, 0], ["C", "4e", 0, 0, 0.397]], "relaxed_in": "r²SCAN", "starting_structure": "a calculated one from the Materials Project"}, "values": {"is_altermagnet": false, "largest_spin_moment_within_a_sphere_μB": 6.93}, "ground_state": {"method": "r²SCAN", "program": "dft", "energy_above_hull_meV_per_atom": 31, "magnetic_order": "antiferromagnetic"}, "notes_on_the_results": {"notes": ["In the calculated order, spins are parallel out to 3.72 Å, and opposed in all of the Gd–Gd pairs at 4.09 Å and in none at 5.27 Å. The real crystal's pattern can be another.", "It isn't an altermagnet, since a translation takes one spin's atoms to the other's, which makes the two spins' bands the same at every k-point. None of the orders that were searched is one.", "The remaining notes are on the crystal's structure and ground state.", "The crystal lies 31 meV per atom above another structure of this formula, one from our own calculations in space group Immm."]}}